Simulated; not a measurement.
{"material": "amorphous Y₂O₃", "defect": "W in place of Y", "method": "These results are calculated by density functional theory, in the hybrid HSE06 unless a key names another functional. The film is modelled by 6 periodic cells, with no surface, which were chosen from 12 for a low energy and a wide gap. First the learned potential PET-MAD-S 1.6 quenched them from the melt at about 600 K/ps, with springs to keep hot anions from pairing. r²SCAN then aged each by keeping whichever of over 100 local disturbances lowered it, and r²SCAN+rVV10 relaxed it to zero stress. Plain r²SCAN then relaxed its atoms once more. Each site is a random Y atom of a cell. The film only relaxes about the defect, and isn't melted or annealed with it, so an impurity that was there during growth may be bonded otherwise. Our plane-wave PAW DFT code relaxed each charge at fixed volume and spin, first in r²SCAN (500 eV) from distorted starts and from the neighbouring charges' structures, and then in HSE06 (450 eV) from the best of those, at the k-point (¼, ¼, ¼), with Γ too for the band edges. Spin–orbit coupling and zero-point motion are left out. Charged cells have Kumagai and Oba's correction, and vertical levels that of Gake et al., both in our own code, with the film's dielectric constants from perturbation theory in r²SCAN, at Γ in one to three of its cells.", "known_error": "In our tests, mostly on vacancies, H and main-group guests in oxides and nitrides, a site's thermodynamic level in HSE06 moved by 0.05 eV in VASP at the same structures (root mean square), by 0.2 in a cell four times as large, and by 0.2 with 60% more starts, which moved a mean of six sites by 0.1. Most hardly moved, and a few by 1 eV or more. Those starts moved HSE06's vertical levels by 0.4 eV, and formation energies in both HSE06 and r²SCAN by 0.2, apart from two sites in Si₃N₄. Where we compared them, HSE06's gaps of such cells lay from about 1.5 eV under measured ones (SiO₂ and AlN) to about 1 over (Nb₂O₅), so whether a level near an edge is in a real film's gap isn't settled.", "check_against_measurements": "In HSE06, eleven vertical levels in amorphous oxides were 0.9 eV from measured absorption, photoemission and detrapping energies (root mean square), which misses our bar of 0.6, though an absorption also has the attraction that these leave out. The error in a change was 1.2 eV, against 2.1 for predicting none. HSE06's thermodynamic levels in two silicate glasses failed against redox potentials in melts: under 80% of pairs were in order, and changes were worse than predicting none. A melt compensates each charge and these cells don't, and the errors follow the defect's charge, by about 1 eV for each unit.", "definitions": "A level is the Fermi level at which two relaxed charges are equal in energy, whatever barrier lies between them. A vertical level keeps the atoms of its first charge, and has no attraction between electron and hole. Each method's edges are its own highest filled and lowest empty levels of the same cell with nothing added. They can be tail states, and they and the film's own traps can lie on the miscoordinated atoms that a fast quench leaves. U is the level at which a charge gains an electron less that at which it loses one. It is given only at sites where every carrier is on or beside the defect, and the spin on the W changes in both steps with no bond between anions made or broken, so its mean needn't be the difference of the mean levels. A carrier counts as spread if under about half of it lies in a sphere of 15 atoms' volume. So small a cell can't hold a shallow, hydrogen-like state. A state with no unpaired electron is spin-restricted. Each method has its own state of each charge, which is the lowest that it found, except that one with a spread carrier has to be 0.7 eV lower to count, and one with a carrier trapped elsewhere 0.5 eV. Charges that weren't tried can be lower, as the film itself can trap further carriers. A bond is any contact within 0.45 Å of the covalent radii's sum that no third atom bridges at over 80°. Formation energies have the Fermi level at the method's own valence edge, and exchange atoms with bcc W and hcp Y. They leave out what the glass itself gained, where undoing the defect shows a gain. If the W held all the change, its formal valence would be the charge plus 3. An atom's spin or share is that in its Voronoi cell.", "charges_tried": ["+3", "+2", "+1", "0", "−1"], "site": "6 of 6", "place_angstrom": [7.13, 6.16, 3.88], "bonds_of_the_Y_that_was_there_in_r2scan": "O at 2.16, O at 2.23, O at 2.26, O at 2.33, O at 2.36, O at 2.49 Å", "the_host_cells_atoms_by_number_of_bonds_in_r2scan": {"O": {"3": 6, "4": 49, "5": 8}, "Y": {"5": 8, "6": 24, "7": 10}}, "structure_before_relaxing_made_from_the_r2scan_host": {"lattice_angstrom": [[11.605, -0.215, 0.183], [-0.215, 11.305, 0.391], [0.176, 0.379, 11.772]], "positions_angstrom": {"O1": [-0.41, 0.93, 12.12], "O2": [6.47, 3.55, 2.12], "O3": [4.42, 1.13, 8.62], "O4": [11.68, 0.71, 3.46], "O5": [8.88, 2.9, -0.3], "O6": [1.23, 11.81, 10.19], "O7": [3.0, 3.74, 3.3], "O8": [2.15, 9.4, 5.01], "O9": [9.16, 2.16, 5.66], "O10": [8.47, 10.74, 4.76], "O11": [7.64, 7.24, 1.96], "O12": [4.98, 7.55, 0.39], "O13": [8.04, 4.28, 8.83], "O14": [4.86, 3.92, 7.53], "O15": [8.66, 6.51, 5.47], "O16": [3.49, 5.86, 12.77], "O17": [0.85, 2.41, 6.83], "O18": [4.83, 4.09, 11.11], "O19": [11.3, 9.47, 8.98], "O20": [5.01, 6.1, 3.46], "O21": [5.11, 1.3, 1.24], "O22": [7.23, 9.46, 10.69], "O23": [4.6, -0.33, 10.94], "O24": [2.34, 4.78, 6.67], "O25": [6.36, 1.34, 4.34], "O26": [8.98, 1.95, 2.37], "O27": [11.36, -3.45, 5.2], "O28": [9.47, 0.13, 8.79], "O29": [1.27, 5.85, 9.19], "O30": [10.18, 9.02, 3.08], "O31": [7.47, 10.83, 1.96], "O32": [4.38, 6.94, 6.11], "O33": [2.37, 1.24, 0.44], "O34": [9.74, 6.92, 9.36], "O35": [5.02, 9.41, 8.68], "O36": [10.98, -0.19, 6.25], "O37": [11.0, 2.53, 9.35], "O38": [3.23, 0.76, 3.18], "O39": [2.44, 7.26, 3.02], "O40": [6.64, 6.77, 8.23], "O41": [6.85, 1.7, 10.5], "O42": [1.17, 6.44, 0.11], "O43": [11.4, 6.46, 3.01], "O44": [8.24, 9.14, 7.31], "O45": [4.02, 2.17, 5.59], "O46": [4.13, 6.34, 9.62], "O47": [10.5, 8.8, 11.59], "O48": [11.62, 3.65, 3.72], "O49": [10.12, 5.8, 12.34], "O50": [1.66, 9.56, 1.69], "O51": [8.98, 4.79, 3.36], "O52": [2.45, 3.23, 9.67], "O53": [2.2, -0.04, 7.03], "O54": [4.93, 9.97, 5.59], "O55": [4.92, 9.47, 2.63], "O56": [7.24, 1.13, 7.72], "O57": [1.97, 8.42, 8.15], "O58": [10.48, 4.89, 6.88], "O59": [6.31, 4.12, 5.04], "O60": [6.84, 8.33, 4.67], "O61": [0.95, 3.95, 12.55], "O62": [1.82, 8.77, -0.97], "O63": [6.85, 6.02, 11.0], "Y64": [6.01, 2.39, 6.48], "Y65": [12.11, 10.28, 11.99], "Y66": [0.63, 9.45, 6.77], "Y67": [9.24, 9.2, 9.6], "Y68": [9.89, -0.1, 2.38], "Y69": [11.25, 1.9, 5.21], "Y70": [2.97, 6.59, 7.81], "Y71": [7.95, 2.93, 3.99], "Y72": [4.27, 2.02, 10.8], "Y73": [4.12, 8.07, 4.18], "Y74": [10.21, 3.65, 1.7], "Y75": [6.04, 11.23, 9.72], "Y76": [6.54, 8.94, 1.12], "Y77": [1.57, 5.32, 2.31], "Y78": [12.02, 4.1, 8.07], "Y79": [2.92, 10.37, 9.27], "Y80": [4.12, 4.8, 5.22], "Y81": [8.73, 6.05, 7.61], "Y82": [3.48, 10.9, 1.71], "Y83": [4.79, 2.4, 3.14], "Y84": [0.05, 0.7, 8.11], "Y85": [0.46, 7.74, 9.99], "Y86": [3.21, 11.25, 5.59], "Y87": [0.73, 8.62, 3.51], "Y88": [3.0, 2.51, 7.56], "Y89": [2.8, 7.74, 0.74], "Y90": [7.24, 1.73, 0.84], "Y91": [6.44, 10.56, 4.01], "Y92": [8.85, 5.36, 10.76], "Y93": [1.61, 2.08, 2.36], "Y94": [0.57, 1.98, -0.86], "Y95": [9.12, 8.68, 5.16], "Y96": [5.59, 5.66, 12.82], "Y97": [9.82, 7.26, 1.63], "Y98": [5.84, 4.81, 9.26], "Y99": [2.65, 5.15, 10.88], "Y100": [10.55, 5.49, 4.78], "Y101": [6.04, 8.44, 6.84], "Y102": [8.75, 2.23, 9.43], "Y103": [8.59, 11.41, 6.92], "Y104": [5.78, 7.83, 10.08], "W105": [7.13, 6.16, 3.88]}}, "gap_in_hse06_ev": 5.1, "gap_in_r2scan_ev": 4.08, "levels": [{"charges": "+3/+2", "above_valence_edge_in_hse06_ev": 2.7, "below_conduction_edge_in_hse06_ev": 2.4, "above_valence_edge_in_r2scan_ev": 2.1}, {"charges": "+2/+1", "above_valence_edge_in_hse06_ev": 3.27, "below_conduction_edge_in_hse06_ev": 1.84, "above_valence_edge_in_r2scan_ev": 2.45}, {"charges": "+1/0", "above_valence_edge_in_hse06_ev": 3.48, "below_conduction_edge_in_hse06_ev": 1.63, "above_valence_edge_in_r2scan_ev": 2.73}, {"charges": "0/−1", "above_valence_edge_in_hse06_ev": 4.0, "below_conduction_edge_in_hse06_ev": 1.1, "above_valence_edge_in_r2scan_ev": 3.24}], "vertical_levels": [{"from_charge": "+3", "to_charge": "+2", "above_valence_edge_in_hse06_ev": 4.1, "below_conduction_edge_in_hse06_ev": 1.0}, {"from_charge": "+2", "to_charge": "+3", "above_valence_edge_in_hse06_ev": 1.35, "below_conduction_edge_in_hse06_ev": 3.75}, {"from_charge": "+2", "to_charge": "+1", "above_valence_edge_in_hse06_ev": 4.75, "below_conduction_edge_in_hse06_ev": 0.35}, {"from_charge": "+1", "to_charge": "+2", "above_valence_edge_in_hse06_ev": 1.9, "below_conduction_edge_in_hse06_ev": 3.21}, {"from_charge": "+1", "to_charge": "0", "above_valence_edge_in_hse06_ev": 4.68, "below_conduction_edge_in_hse06_ev": 0.42}, {"from_charge": "0", "to_charge": "+1", "above_valence_edge_in_hse06_ev": 2.41, "below_conduction_edge_in_hse06_ev": 2.69}, {"from_charge": "0", "to_charge": "−1", "above_valence_edge_in_hse06_ev": 5.02, "below_conduction_edge_in_hse06_ev": 0.08}, {"from_charge": "−1", "to_charge": "0", "above_valence_edge_in_hse06_ev": 2.97, "below_conduction_edge_in_hse06_ev": 2.13}], "u_by_charge_in_hse06_ev": {"+2": 0.57, "+1": 0.21, "0": 0.53}, "states_in_hse06": [{"charge": "+3", "unpaired_electrons": 0, "lowest_of_the_charges_tried_at_fermi_levels": "below 2.70 eV", "formation_energy_in_r2scan_ev": -0.62, "correction_included_in_hse06_ev": 0.81, "bonds_of_the_added_W": "O at 1.77, O at 1.79, O at 1.87, O at 1.88, O at 2.04 Å", "other_minima": [{"uncorrected_energy_over_this_in_hse06_ev": 0.1, "unpaired_electrons": 0}], "unpaired_electrons_tried_in_either_method": [0], "starts": {"HSE06": 2, "r²SCAN": 8}, "largest_force_ev_per_angstrom": 0.031, "relaxed_positions_of_atoms_that_moved_over_0.15_angstrom": {"O3": [4.35, 0.99, 8.8], "O4": [11.61, 0.87, 3.42], "O11": [7.82, 7.55, 2.24], "O15": [8.53, 6.74, 5.4], "O20": [5.68, 6.2, 3.4], "O23": [5.03, -0.48, 11.25], "O33": [2.34, 1.04, 0.39], "O36": [10.9, -0.31, 6.16], "O45": [3.92, 2.09, 5.71], "O47": [10.66, 8.86, 11.55], "O48": [11.31, 3.81, 3.7], "O49": [9.87, 5.79, 12.59], "O51": [8.47, 5.24, 3.52], "O59": [5.99, 3.9, 4.96], "Y65": [12.25, 10.38, 12.04], "Y69": [11.15, 2.02, 5.15], "Y71": [7.81, 3.08, 3.96], "Y73": [4.04, 8.17, 4.31], "Y74": [10.26, 3.5, 1.54], "Y76": [6.29, 9.29, 0.93], "Y80": [3.98, 4.67, 5.38], "Y88": [2.92, 2.42, 7.68], "Y95": [9.31, 8.9, 5.29], "Y96": [5.6, 5.54, 12.72], "Y97": [10.05, 7.36, 1.56], "Y100": [10.47, 5.63, 4.77], "W105": [7.33, 6.71, 3.74]}}, {"charge": "+2", "unpaired_electrons": 1, "carriers": "on or beside the defect", "lowest_of_the_charges_tried_at_fermi_levels": "above 2.70 eV and below 3.27 eV", "formation_energy_in_r2scan_ev": 1.48, "correction_included_in_hse06_ev": 0.36, "bonds_of_the_added_W": "O at 1.78, O at 1.90, O at 1.98, O at 2.02, O at 2.03 Å", "atoms_with_most_spin": [{"atom": "W105", "spin": 0.74}], "other_minima": [{"uncorrected_energy_over_this_in_hse06_ev": 0.28, "unpaired_electrons": 1}], "unpaired_electrons_tried_in_either_method": [1], "starts": {"HSE06": 3, "r²SCAN": 10}, "largest_force_ev_per_angstrom": 0.016, "relaxed_positions_of_atoms_that_moved_over_0.15_angstrom": {"O3": [4.33, 0.97, 8.83], "O11": [7.73, 7.54, 2.24], "O15": [8.46, 6.6, 5.4], "O20": [5.55, 6.15, 3.4], "O23": [5.01, -0.5, 11.27], "O45": [3.96, 2.08, 5.71], "O48": [11.39, 3.78, 3.71], "O49": [10.01, 5.83, 12.43], "O51": [8.63, 5.17, 3.38], "O59": [6.08, 3.96, 5.01], "Y71": [7.85, 3.11, 3.95], "Y73": [4.03, 8.16, 4.3], "Y76": [6.33, 9.21, 1.0], "Y80": [4.02, 4.68, 5.38], "Y88": [2.97, 2.43, 7.69], "W105": [7.23, 6.57, 3.79]}}, {"charge": "+1", "unpaired_electrons": 2, "carriers": "on or beside the defect", "lowest_of_the_charges_tried_at_fermi_levels": "above 3.27 eV and below 3.48 eV", "formation_energy_in_r2scan_ev": 3.93, "correction_included_in_hse06_ev": 0.07, "bonds_of_the_added_W": "O at 1.90, O at 1.99, O at 2.01, O at 2.02, O at 2.05 Å", "atoms_with_most_spin": [{"atom": "W105", "spin": 1.3}, {"atom": "O11", "spin": 0.14, "from_the_added_atom_angstrom": 2.0, "bonds": "W at 2.01, Y at 2.20, Y at 2.24 Å"}], "unpaired_electrons_tried_in_either_method": [0, 2], "starts": {"HSE06": 1, "r²SCAN": 12}, "largest_force_ev_per_angstrom": 0.025, "relaxed_positions_of_atoms_that_moved_over_0.15_angstrom": {"O2": [6.37, 3.43, 2.08], "O15": [8.45, 6.51, 5.45], "O20": [5.57, 6.25, 3.27], "O21": [5.51, 0.85, 1.92], "O25": [6.43, 1.29, 4.59], "O31": [7.63, 10.75, 1.88], "O33": [2.53, 1.33, 0.47], "O45": [3.91, 2.07, 5.63], "O48": [11.48, 3.77, 3.74], "O51": [8.75, 5.03, 3.39], "O59": [6.02, 3.86, 5.0], "Y64": [5.89, 2.25, 6.58], "Y71": [7.85, 3.04, 4.04], "Y72": [4.16, 2.02, 10.6], "Y80": [4.06, 4.73, 5.35], "Y83": [4.81, 2.37, 3.35], "Y91": [6.4, 10.72, 3.86], "W105": [7.38, 6.49, 3.79]}}, {"charge": "0", "unpaired_electrons": 1, "carriers": "on or beside the defect", "lowest_of_the_charges_tried_at_fermi_levels": "above 3.48 eV and below 4.00 eV", "formation_energy_in_r2scan_ev": 6.66, "bonds_of_the_added_W": "O at 1.93, O at 2.03, O at 2.04, O at 2.04, O at 2.06 Å", "atoms_with_most_spin": [{"atom": "W105", "spin": 0.78}], "other_minima": [{"uncorrected_energy_over_this_in_hse06_ev": 0.2, "unpaired_electrons": 3}], "unpaired_electrons_tried_in_either_method": [1, 3], "starts": {"HSE06": 2, "r²SCAN": 14}, "largest_force_ev_per_angstrom": 0.012, "relaxed_positions_of_atoms_that_moved_over_0.15_angstrom": {"O2": [6.38, 3.44, 2.06], "O4": [11.65, 0.86, 3.45], "O8": [2.0, 9.44, 5.08], "O11": [7.58, 7.12, 1.82], "O15": [8.46, 6.44, 5.45], "O18": [4.8, 3.98, 10.96], "O20": [5.6, 6.3, 3.21], "O21": [5.53, 0.85, 1.91], "O25": [6.42, 1.26, 4.58], "O30": [10.38, 9.14, 3.0], "O31": [7.64, 10.72, 1.88], "O33": [2.53, 1.35, 0.47], "O39": [2.59, 7.22, 3.03], "O45": [3.89, 2.04, 5.61], "O48": [11.52, 3.77, 3.75], "O51": [8.83, 4.95, 3.38], "O54": [4.93, 9.87, 5.43], "O59": [5.98, 3.8, 4.97], "Y64": [5.87, 2.21, 6.56], "Y71": [7.83, 3.04, 4.04], "Y72": [4.11, 2.0, 10.56], "Y73": [4.39, 7.96, 4.07], "Y80": [4.07, 4.73, 5.35], "Y83": [4.82, 2.37, 3.34], "Y91": [6.4, 10.71, 3.84], "Y95": [9.12, 8.7, 5.0], "Y96": [5.72, 5.72, 12.91], "W105": [7.55, 6.49, 3.75]}}, {"charge": "−1", "unpaired_electrons": 2, "carriers": "on or beside the defect", "lowest_of_the_charges_tried_at_fermi_levels": "above 4.00 eV", "formation_energy_in_r2scan_ev": 9.9, "correction_included_in_hse06_ev": 0.11, "bonds_of_the_added_W": "O at 1.96, O at 2.10, O at 2.14, O at 2.14, O at 2.16 Å", "atoms_with_most_spin": [{"atom": "W105", "spin": 1.57}], "other_minima": [{"uncorrected_energy_over_this_in_hse06_ev": 0.32, "unpaired_electrons": 0}, {"uncorrected_energy_over_this_in_hse06_ev": 0.63, "unpaired_electrons": 4, "carriers": "some trapped elsewhere in the film"}], "unpaired_electrons_tried_in_either_method": [0, 2, 4], "starts": {"HSE06": 3, "r²SCAN": 19}, "largest_force_ev_per_angstrom": 0.011, "relaxed_positions_of_atoms_that_moved_over_0.15_angstrom": {"O3": [4.41, 1.13, 8.42], "O11": [7.49, 7.08, 1.76], "O15": [8.5, 6.41, 5.53], "O16": [3.67, 5.8, 12.76], "O18": [4.66, 3.77, 10.78], "O20": [5.42, 6.28, 3.44], "O21": [5.55, 0.85, 1.94], "O23": [4.57, -0.18, 10.93], "O25": [6.48, 1.28, 4.58], "O30": [10.4, 9.14, 3.0], "O31": [7.66, 10.71, 1.94], "O39": [2.58, 7.22, 3.03], "O41": [7.11, 1.47, 10.62], "O45": [3.93, 2.01, 5.59], "O51": [8.92, 4.94, 3.35], "O52": [2.2, 3.25, 9.55], "O59": [6.02, 3.81, 4.97], "Y64": [5.89, 2.2, 6.56], "Y71": [7.87, 3.09, 4.04], "Y72": [3.78, 1.88, 10.46], "Y73": [4.3, 8.08, 4.15], "Y83": [4.85, 2.37, 3.36], "Y88": [2.92, 2.61, 7.39], "Y91": [6.43, 10.7, 3.89], "Y94": [0.41, 2.03, -0.81], "Y96": [5.81, 5.85, 13.11], "W105": [7.52, 6.52, 3.83]}}]}